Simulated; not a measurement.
{"material": "A free film of tetragonal (P4₂/nmc) HfO2 with (101) faces, 6 layers of cations thick, in a 1×2 cell, at its crystal's own lattice, bare", "series": ["A free film of tetragonal (P4₂/nmc) HfO2 with (101) faces, 6 layers of cations thick, at its crystal's own lattice, bare. What changes is the cell, in which a larger one allows more reconstructions.", "A free film of tetragonal (P4₂/nmc) HfO2 with (101) faces, in a 1×2 cell, at its crystal's own lattice, bare. What changes is the thickness.", "A free film of a compound in the phase tetragonal (P4₂/nmc) with (101) faces, 6 layers of cations thick, in a 1×2 cell, at its crystal's own lattice, bare. What changes is the compound."], "method": "Plane-wave PAW DFT in VASP 6.6.1, with static nuclei and a 600 eV cutoff, on a neutral periodic film of Hf48O96 with 14 Å of vacuum and a dipole correction. It was cut from the crystal's r²SCAN+rVV10 structure (indexed on a cell of 3.565, 3.565 and 5.157 Å at 90.0°, 90.0° and 90.0°), with a face of 7.131 × 14.425 Å at 60.4°. Energies are on a 1×1 k-mesh that is shifted off Γ. Levels are on a 2×1 one with Γ, which can miss a band's edge, and so are HSE06's energies, as differences from r²SCAN+rVV10's. One-shot HSE06 is HSE06's energy and levels on r²SCAN+rVV10's orbitals, without self-consistency. There is no vibrational energy, substrate or electrode. The learned potential PET-MAD, with an electrostatic term of ours, relaxed 410 arrangements of a face on 1 cut between the layers of cations, with the inside held, and then 25 whole films. With its steps, r²SCAN+rVV10 relaxed 4 structures, and this is the lowest that keeps the phase. The others ended +0.00, +0.00 and -0.68 eV from it. No larger cell was searched, and no other phase unless the film fell into it. Every atom was free, with no symmetry. The other functionals' values are single points on that structure and on its crystal's. By our own marks, a film keeps its phase if at most a twentieth of its middle layers' bonds break, as few are new, and as vectors they lie within 0.3 Å of the crystal's on average, and keep 40% of the differences between their lengths. A bond that moves by over 1.2 Å counts as broken.", "known_errors": ["r²SCAN+rVV10's bare surface energies, as means over Wulff shapes, against 17 measured on oxides, nearly all by calorimetry on powders: 28% off on average (our mark is 25%), and 7 are too large in size; the changes between them are 79% off (mark 50%), and 37 of 49 go the right way. This missed our marks. The measurements disagree too: monoclinic ZrO2 has 3.45 J/m² by its heat of solution (Radha et al., 2009), and 1.93 by that of adsorbing water (Drazin and Castro, 2015).", "r²SCAN+rVV10's shifts of the outer atoms, against 18 from diffraction on TiO2, Al2O3, MgO and ZnO: 64% off on average (our mark is 40%), and 12 are too large in size; 16 of 18 have the right sign. This missed our marks.", "The crystals' ionisation energies in HSE06, one-shot or self-consistent, against 9 from photoemission on oxides and GaN: 7% off on average (our mark is 10%), and 3 are too large in size; the changes between them are 71% off (mark 50%), and 24 of 27 go the right way. This missed our marks.", "A search with twice the effort, from another seed, found a lower form, by over 0.02 J/m², in 0 of 40 bare films that keep their phase. The largest gain was 0.00 J/m², or 0% of their mean surface energy.", "The records give the forms so found, but a film with no such start may have missed as much.", "In PBEsol, Quantum ESPRESSO's energies for each area differ from VASP's by 1.1% on average, in 82 of our bare films.", "On average over the 348 of our bare HfO2 films that had both, one-shot HSE06 differs from self-consistent HSE06 by 0.3% in the energy for each area, +0.05 eV (+0.6%) in the ionisation energy and +0.13 eV (+2.5%) in the gap.", "Another code, our DFT code, with its own PAW files, puts the polar, antipolar and tetragonal crystals' r²SCAN+rVV10 energies over the monoclinic's within 2.1 meV per cation of VASP's, and within 3.5%."], "doubts": ["Some of these results are doubtful; see the notes after them."], "thickness_at_the_crystal's_density_nm": 1.76, "r²SCAN+rVV10_phase": "Of the 192 bonds that its middle has as cut, it has broken 0, and it has made 0 new. As vectors they lie 0.07 Å from the crystal's, and have 97% of the differences between their lengths. The coordination there is 6.8. So it keeps its phase. It is only metastable, as another film that was found lies 0.68 eV a cell (14 meV per cation) lower in r²SCAN+rVV10, at the same lattice. Of the 192 bonds that that one's middle has as cut, it has broken 24, and it has made 0 new. As vectors they lie 0.36 Å from the crystal's, and have 107% of the differences between their lengths. The coordination there is 6.7. So it has left its phase, as it was cut. Of the compound's crystals that we calculated, each turned and strained to fit, the nearest to its middle is tetragonal (P4₂/nmc), with the atoms a root-mean-square 0.31 Å off, and the next is cubic P-43m (the rhombohedral R3m phase before any strain), at 0.35 Å. That is no close fit.", "energies": {"about": "The film's energy over that of its crystal, for the area of its two faces, so it's their mean.", "surface_energy_J_per_m2": {"r²SCAN+rVV10": 1.545, "r²SCAN": 1.297, "PBEsol": 1.224, "LDA": 1.46, "one-shot HSE06": 1.169, "spread_as_percent_of_the_main_value": 24}, "the_compound's_usual_phase": "monoclinic (P2₁/c)", "the_film's_energy_over_that_phase's_crystal_meV_per_cation": {"r²SCAN+rVV10": 487.0, "r²SCAN": 449.1, "PBEsol": 419.5, "LDA": 454.0, "one-shot HSE06": 427.4}, "its_own_crystal's_part_of_that_meV_per_cation": {"r²SCAN+rVV10": 127.8, "r²SCAN": 147.5, "PBEsol": 134.8, "LDA": 114.6, "one-shot HSE06": 155.5}}, "r²SCAN+rVV10_stress": {"about": "The film's stress beyond its crystal's, as the mean of its two faces. It's positive where a face would shrink, and x is along the cell's first axis.", "surface_stress_N_per_m": {"xx": 3.27, "yy": 4.76, "xy": 0.01}}, "levels_eV": {"the_top's_vacuum_over_the_bottom's": {"r²SCAN+rVV10": 0.0, "r²SCAN": 0.0, "PBEsol": 0.0, "LDA": 0.0}, "about_the_edges": "Against the vacuum beside each face. The film's own edges are its last filled and first empty levels, wherever in the film they lie. The crystal's edges are those of the bulk, placed by the mean potential at the middle layers' cations, so they leave out surface states and confinement.", "the_film's_own_edges": {"r²SCAN+rVV10": {"top": {"ionisation_energy": 7.29, "electron_affinity": 2.34}, "bottom": {"ionisation_energy": 7.28, "electron_affinity": 2.34}, "gap": 4.95}, "one-shot HSE06": {"top": {"ionisation_energy": 8.02, "electron_affinity": 1.87}, "bottom": {"ionisation_energy": 8.02, "electron_affinity": 1.87}, "gap": 6.15}}, "the_crystal's_edges": {"r²SCAN+rVV10": {"top": {"ionisation_energy": 7.59, "electron_affinity": 2.41}, "bottom": {"ionisation_energy": 7.59, "electron_affinity": 2.41}, "gap": 5.18}, "one-shot HSE06": {"top": {"ionisation_energy": 8.3, "electron_affinity": 1.95}, "bottom": {"ionisation_energy": 8.29, "electron_affinity": 1.95}, "gap": 6.35}}}, "r²SCAN+rVV10_structure": {"about": "Coordinations are Hoppe's effective ones, with their weighted bond lengths. An anion's charge is Bader's, with its hydrogens'. A face's anions are those down to 1.2 Å under its outer layer of cations.", "space_group_within_0.05_A": "P-1", "its_cut_leaves_two_like_faces": true, "the_crystal": {"coordination": 6.8, "bond_A": 2.143, "bader_charge_e": 2.68, "anions": ["16 O on 4 cations at 2.21 Å, -1.34 e"]}, "layers_of_cations_from_the_top": {"coordination": [5.8, 6.9, 6.8, 6.8, 6.9, 5.8], "bond_A": [2.126, 2.14, 2.143, 2.143, 2.14, 2.126], "bader_charge_e": [2.65, 2.68, 2.68, 2.68, 2.68, 2.65]}, "spacings_between_them_A": [2.89, 2.929, 2.926, 2.929, 2.89], "their_changes_from_the_crystal's_percent": [-1.5, -0.1, -0.2, -0.1, -1.5], "each_face's_anions_and_any_foreign_ones_inside": {"top": ["2 O on 2 cations at 2.04 Å, -1.28 e", "7 O on 3 cations at 2.19 Å, -1.34 e", "7 O on 4 cations at 2.20 Å, -1.34 e"], "bottom": ["2 O on 2 cations at 2.03 Å, -1.28 e", "7 O on 3 cations at 2.19 Å, -1.34 e", "7 O on 4 cations at 2.20 Å, -1.34 e"]}, "cell_A": [[7.131, 0.0, 0.0], [7.131, 12.539, 0.0], [0.0, 0.0, 30.6]], "fractional_positions": {"O": "0.0385 0.6565 0.7713; 0.1479 0.1558 0.7712; 0.6241 0.1422 0.7661; 0.5925 0.6421 0.7659; 0.1510 0.3718 0.7601; 0.6047 0.8723 0.7600; 0.1110 0.8739 0.7593; 0.6410 0.3739 0.7592; 0.2698 0.4933 0.7174; 0.2436 0.9927 0.7173; 0.7519 0.9761 0.7167; 0.7964 0.4759 0.7167; 0.2791 0.6971 0.7120; 0.8262 0.1971 0.7119; 0.3144 0.2029 0.7081; 0.7797 0.7034 0.7079; 0.4038 0.8166 0.6746; 0.4619 0.3164 0.6745; 0.9513 0.3088 0.6711; 0.9316 0.8090 0.6710; 0.4880 0.5312 0.6641; 0.9498 0.0313 0.6640; 0.4545 0.0340 0.6620; 0.9767 0.5343 0.6619; 0.1195 0.6412 0.6236; 0.5985 0.1491 0.6236; 0.0985 0.1414 0.6236; 0.6024 0.6496 0.6235; 0.6223 0.8617 0.6161; 0.1532 0.3618 0.6160; 0.6486 0.3635 0.6150; 0.1245 0.8639 0.6147; 0.7530 0.9775 0.5769; 0.7900 0.4771 0.5767; 0.2868 0.4748 0.5766; 0.2648 0.9750 0.5762; 0.8151 0.6925 0.5674; 0.3003 0.1931 0.5673; 0.8009 0.1954 0.5662; 0.3069 0.6958 0.5660; 0.4465 0.8059 0.5287; 0.9427 0.3084 0.5285; 0.4423 0.3068 0.5283; 0.9382 0.8094 0.5282; 0.9624 0.0239 0.5198; 0.4866 0.5244 0.5196; 0.9910 0.5242 0.5191; 0.4621 0.0252 0.5188; 0.6248 0.6376 0.4813; 0.0959 0.1388 0.4810; 0.6004 0.1385 0.4804; 0.1248 0.6390 0.4803; 0.1489 0.8535 0.4719; 0.6447 0.3562 0.4717; 0.1443 0.3546 0.4716; 0.6406 0.8570 0.4714; 0.7803 0.9670 0.4341; 0.2862 0.4675 0.4339; 0.7867 0.4699 0.4327; 0.2719 0.9704 0.4327; 0.8222 0.6879 0.4239; 0.8002 0.1881 0.4235; 0.2972 0.1859 0.4233; 0.3339 0.6854 0.4231; 0.9623 0.7990 0.3854; 0.4385 0.2994 0.3851; 0.9337 0.3011 0.3841; 0.4649 0.8012 0.3840; 0.4849 0.0131 0.3767; 0.9674 0.0217 0.3765; 0.9886 0.5216 0.3765; 0.4886 0.5138 0.3765; 0.1105 0.1286 0.3383; 0.6326 0.6289 0.3381; 0.1374 0.6316 0.3361; 0.5988 0.1317 0.3360; 0.1553 0.8538 0.3292; 0.1356 0.3542 0.3290; 0.6252 0.3465 0.3255; 0.6836 0.8463 0.3255; 0.3073 0.9594 0.2922; 0.7726 0.4600 0.2919; 0.2608 0.4658 0.2882; 0.8082 0.9658 0.2881; 0.2903 0.1871 0.2834; 0.3352 0.6868 0.2833; 0.8436 0.6701 0.2828; 0.8176 0.1693 0.2827; 0.4461 0.2889 0.2409; 0.9761 0.7890 0.2407; 0.4826 0.7905 0.2401; 0.9358 0.2911 0.2399; 0.4943 0.0208 0.2343; 0.4628 0.5207 0.2339; 0.9391 0.5071 0.2289; 0.0495 0.0061 0.2287", "Hf": "0.4728 0.2939 0.7404; 0.4385 0.7943 0.7403; 0.9779 0.2954 0.7393; 0.9312 0.7956 0.7392; 0.4248 0.0559 0.7375; 0.9616 0.5568 0.7375; 0.9256 0.0438 0.7350; 0.4872 0.5435 0.7349; 0.2878 0.7157 0.6448; 0.7809 0.2152 0.6447; 0.3006 0.4632 0.6446; 0.2731 0.9630 0.6444; 0.8074 0.4585 0.6438; 0.7751 0.9591 0.6438; 0.2804 0.2097 0.6414; 0.8011 0.7094 0.6412; 0.6265 0.6262 0.5485; 0.6210 0.1258 0.5481; 0.6218 0.8776 0.5480; 0.1203 0.1240 0.5478; 0.1237 0.3762 0.5478; 0.6242 0.3743 0.5477; 0.1331 0.6230 0.5476; 0.1291 0.8734 0.5473; 0.9580 0.7895 0.4528; 0.9539 0.0399 0.4525; 0.4629 0.2886 0.4524; 0.9633 0.2867 0.4523; 0.9669 0.5389 0.4523; 0.4653 0.7853 0.4521; 0.4661 0.5371 0.4520; 0.4606 0.0367 0.4515; 0.2858 0.9535 0.3590; 0.8066 0.4533 0.3587; 0.3121 0.7038 0.3563; 0.2795 0.2045 0.3563; 0.8141 0.6999 0.3557; 0.7865 0.1997 0.3555; 0.3063 0.4478 0.3553; 0.7993 0.9472 0.3553; 0.5995 0.1195 0.2652; 0.1615 0.6191 0.2651; 0.6623 0.6070 0.2626; 0.1257 0.1059 0.2626; 0.1559 0.8673 0.2609; 0.1089 0.3675 0.2608; 0.6487 0.8685 0.2598; 0.6142 0.3690 0.2597"}}, "notes_on_the_results": {"doubts": ["No barrier towards the lower film was calculated, so this one may only rest on a shoulder on the way there."]}, "run_times": ["a crystal's r²SCAN+rVV10 relaxation in VASP, with steps from PET-MAD, 6 runs (12 atoms): 264 to 519 s each on 8 vCPUs (AMD EPYC).", "a search of the faces with the learned potential PET-MAD, 4 runs (72 to 144 atoms): 217 to 1,610 s each on 16 vCPUs (AMD EPYC, Intel Xeon).", "a film's r²SCAN+rVV10 relaxation in VASP, with steps from PET-MAD (72 atoms): 1,843 s on 16 vCPUs (AMD EPYC).", "a film's r²SCAN+rVV10 relaxation in VASP, with steps from PET-MAD, 4 runs (144 atoms): 1,108 to 2,298 s each on 32 vCPUs (AMD EPYC).", "relaxations with the learned potential PET-MAD (72 atoms): 94 s on 8 vCPUs (AMD EPYC).", "a film's single points in VASP, in r²SCAN+rVV10, r²SCAN, PBEsol and the LDA, with Bader's charges by critic2 (144 atoms): 3,387 s on 32 vCPUs (Intel Xeon).", "a film's one-shot HSE06 single point in VASP, after one in r²SCAN+rVV10 (144 atoms): 7,597 s on 32 vCPUs (Intel Xeon).", "a crystal's single points in VASP, in r²SCAN+rVV10, r²SCAN, PBEsol and the LDA, with Bader's charges by critic2, 2 runs (12 to 24 atoms): 288 to 351 s each on 8 vCPUs (AMD EPYC).", "a crystal's one-shot HSE06 single point in VASP, after one in r²SCAN+rVV10 (24 atoms): 282 s on 16 vCPUs (AMD EPYC).", "a crystal's one-shot HSE06 single point in VASP, after one in r²SCAN+rVV10, 2 runs (12 atoms): 135 to 157 s each on 8 vCPUs (AMD EPYC).", "a crystal's r²SCAN+rVV10 relaxation in VASP, with steps from PET-MAD, 3 runs (12 to 24 atoms): 415 to 482 s each on 16 vCPUs (AMD EPYC).", "a crystal's single points in VASP, in r²SCAN+rVV10, r²SCAN, PBEsol and the LDA, with Bader's charges by critic2 (12 atoms): 176 s on 16 vCPUs (AMD EPYC)."]}